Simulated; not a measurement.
{"formula": "Ni6GeAs", "space_group": "P4/mmm", "property": "optical response and colour of a metal", "method": {"name": "r²SCAN", "program": "dft", "known_error": "In our tests on 21 metals, its reflectance near 633 nm missed the measured one by 4 percentage points in the median, but by 19 to 28 in copper, TiN and AuAl₂, and in an earlier test by 38 in VN."}, "notes": ["The spectrum is that of independent particles, without local fields or spin–orbit coupling. The free electrons' damping isn't calculated, but taken as 0.1 eV. The transitions between bands are smeared by 0.1 eV, and their lifetimes, which would smooth peaks and dips, are left out.", "A reflectance is a flat surface's at normal incidence, and the colour is that of its mirror reflection in daylight. They and ε are means over polarisations. The film is free-standing and has that mean ε, and the sunlight is AM1.5G. The sphere is far smaller than the wavelength, and a value for a range is a mean over photon energy.", "The lowest plasmon is taken as the first energy at which ε₁ rises through zero with an ε₂ under 2, or under 5 if that zero is sharp. The strongest peak of energy loss can lie far higher. Over 8 eV ε₁ often grazes zero, so the plasmon can be many eV wide, and another zero could have counted. Its energy hasn't been tested against measurement."], "structure": {"cell": {"a": 5.01, "c": 3.536}, "sites": [["Ni", "2e", 0, 0.5, 0.5], ["Ni", "4j", 0.2489, 0.2489, 0], ["Ge", "1b", 0, 0, 0.5], ["As", "1d", 0.5, 0.5, 0.5]], "relaxed_in": "r²SCAN", "starting_structure": "a calculated one from the Alexandria database"}, "values": {"unscreened_plasma_energy_of_free_electrons_eV": 3.01, "least_unscreened_plasma_energy_over_polarisations_eV": 2.71, "polarisation_of_plasmon_and_onset": "across c", "lowest_plasmon_eV": 18.61, "interband_onset_eV": null, "reflectance_percent": {"450 nm": 56, "550 nm": 66, "633 nm": 71, "650 nm": 72}, "permittivity_at_633_nm": {"ε1": -16, "ε2": 27}, "interband_ε2": {"0.5 eV": 28, "0.75 eV": 27, "1 eV": 35, "1.25 eV": 66, "1.5 eV": 62, "2 eV": 25, "3 eV": 9.5, "5 eV": 9.8}, "plasmonic_quality_−ε1/ε2_at_633_nm": 0.6, "colour_CIELAB": {"L*": 85, "a*": 1, "b*": 9, "C*": 9}, "sunlight_absorbed_by_an_opaque_piece_percent": 36, "daylight_through_a_10_nm_film_percent": 21, "width_of_hyperbolic_range_eV": 0.0, "absorption_of_a_small_sphere_in_water_um2_per_um3": {"400 to 700 nm": 17, "700 to 1350 nm": 2.1}, "mean_interband_ε2_from_800_to_2500_nm": 45}, "ground_state": {"method": "r²SCAN", "program": "dft", "energy_above_hull_meV_per_atom": 34, "magnetic_order": "none"}, "notes_on_the_results": {"notes": ["The free electrons' plasma energy is 3.01 eV (3.2 across c and 2.7 along c). The plasmon is given for light polarised across c, where the crystal conducts best. That polarisation's ε₁ first rises through zero at 0.45 eV, but with an ε₂ of 33 that is too damped to count as a plasmon. The lowest zero that is sharp, or has little loss, is the plasmon at 18.61 eV.", "Up to 8 eV, the mean ε₂ of the transitions between bands has local peaks of 70 at 1.4 eV, 11 at 4.3 eV and 10 at 5.1 eV. For light polarised across c, the ε₂ of the transitions between bands is already over 1 at 0.3 eV, the lowest energy that is looked at, so no onset is given. A clear window, in which it stays under 1 just above the plasmon, is looked for only where the plasmon lies under 5 eV.", "Between 0.5 and 5 eV, a small sphere of it in water absorbs with its most prominent peak at 4.68 eV, where its cross-section for each volume is 52 μm² per μm³ and ε is 0.18 + 7.8i for the polarisation that absorbs most. The sphere's plasmon needs ε₁ near −3.5 and a small ε₂.", "From 5.19 eV to 5.35 eV, ε₁ is negative for one polarisation and positive for another, and that is the widest of several such stretches. But to count as hyperbolic it has to be larger in size than ε₂ in both, and no such range is 0.05 eV wide. Within that stretch it comes nearest at 5.24 eV, where ε is −0.11 + 9.2i across c and 0.54 + 9.1i along c."]}, "run_times": {"this_property": ["r²SCAN single point with independent-particle optics (8 atoms, 648 k-points, 324-point k-mesh for the optics, 131 bands, k·p interpolation between the k-points): 1.7 min on 4 vCPUs (AMD EPYC)."]}}